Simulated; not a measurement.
{"layers_of": "CH3CH(CH2)CH3", "formula": "C4H9", "series": "Only the coverage changes.", "abbreviations": {"CH3CH(CH2)CH3": "isobutyl, C4H9"}, "face": "γ-TiAl(110)", "about": "Part of a network of reactions for the thermal atomic layer deposition of TiAl on itself. The slab was cut from the crystal at rev-vdW-DF2's lattice (a = 2.808, c = 4.064 Å), and is 8.4 Å thick, with its lowest 57% of atoms held and Al outermost. Its indices are those of the usual four-atom cell, whose a is √2 times that one. In rev-vdW-DF2 it had the lowest surface energy, by only 1 to 3%, of 8 endings of 5 low-index faces that aren't polar, each in its smallest cell, at chemical potentials midway between those of the film's equilibria with its two neighbouring solids. In rev-vdW-DF2's tests of this slab with Cl, CO and an adatom, a finer k-mesh than the energies' moved an energy of adsorption by up to 0.02 eV (1.3%), a wider cell (where the site was the same) by 0.02 eV (1.4%), and more held layers by 0.09 eV (6.0%), where the percentages are of those energies' mean size. The film is taken to be this form of the crystal, though it may grow in another, or be amorphous. The clean slab has no moment in rev-vdW-DF2, but r²SCAN+rVV10 has a magnetic state that is 5 meV an atom lower, which isn't used.", "method": "Plane-wave PAW DFT in our DFT code. rev-vdW-DF2 made the structures and vibrations, from starts that learned potentials proposed, and r²SCAN+rVV10, optB88-vdW and RPBE are single points on those structures. optB88-vdW is close kin to rev-vdW-DF2, so their agreement shows little. RPBE has no dispersion, so it binds large fragments too weakly, to the slab and to each other. A star marks what is adsorbed. Energies are electronic, with no zero-point energy unless they say so. PET-MAD ran with D3 dispersion. The slab is Al48Ti36, with its lowest 48 atoms held, in a cell of 1.37 nm² by 27.5 Å, with a dipole correction. Its k-mesh is 2×2 shifted for structures and 3×3 for energies, which are extrapolated from a Gaussian smearing of 0.2 eV. Each energy had a search for lower electronic states. rev-vdW-DF2's also tested for a magnet, and the other methods have spin only where it found one. Each layer is the lowest that was found with every copy whole and touching the slab, and with no atom of the slab over about 1.8 Å from its site. It has to repeat with the cell, so an order that doesn't fit is missed. Copies may not come within bonding distance, of about 1.25 single bonds, except by metal, Si or B atoms, or as bare P. Nothing here tests a layer against breaking up, or against a compound of the film.", "known_errors": ["Against 9 binding energies of H, O and small molecules on Ru, Rh and Ir, derived from measurements, the mean absolute error was 0.33 eV (29% of the mean size) in rev-vdW-DF2, 0.49 (43%) in r²SCAN+rVV10, 0.33 (29%) in optB88-vdW and 0.29 (25%) in RPBE. In rev-vdW-DF2, all of them were too strong. RPBE's error is mostly that of NH₃ and two alkanes, which it binds too weakly or not at all. In rev-vdW-DF2, 7 differences between them of over 0.2 eV (0.61 on average) were 25% off, and 100% had the right sign. So rev-vdW-DF2 missed our pass mark (0.2 eV and 25%, with differences under 50% off and 85% right in sign). Trends between faces are barely tested. No measured case had a halogen, a precursor or a large ligand, or was on Mo or a compound.", "Against the 7 densest layers seen in vacuum on Ru and Rh, the mean absolute error was 0.10 of a layer (17% of the mean size) in rev-vdW-DF2, 0.14 (23%) in r²SCAN+rVV10, 0.10 (17%) in optB88-vdW and 0.08 (14%) in RPBE. Ours end where one more molecule binds by under 30 kT, partly at assumed temperatures, and Cl's and Br's were 56% and 31% too dense in rev-vdW-DF2, though slow sticking may limit the measured ones. Against 2 measured falls of binding with coverage on Ru, the mean absolute error was 0.18 eV (41% of the mean size) in rev-vdW-DF2, 0.15 (34%) in r²SCAN+rVV10, 0.18 (40%) in optB88-vdW and 0.07 (16%) in RPBE. So rev-vdW-DF2 met our pass mark (20% in the layers, and 0.2 eV and 50% in the falls). No measured case was of a large ligand, or on Mo or a compound.", "For 42 random fragments and faces, a search twice as long from another seed differed by 0.010 eV a copy on average over 216 counts (4% of their mean change with coverage), and 0.24 at worst, where no atom of the slab had moved by over 0.8 Å. Where one had, it was 0.037 eV a copy on average over 69 counts (11% of their mean change with coverage), and 0.23 at worst.", "In 54 random cases with no spin in the narrower cells, VASP's r²SCAN+rVV10 gave the changes in a copy's mean energy with coverage within 0.011 eV of this program's on average (2.4% of their mean size), and 0.05 eV at worst."], "search": "At each count the learned potential PET-MAD began 48 to 128 relaxations, of ordered and random arrangements and of changes to the lowest. Another learned potential also ranked the lowest, with short anneals. DFT relaxed up to 5 of each count, and a lower one may exist.", "reaction": "4 CH4(g) → CH3CH(CH2)CH3* + 3.5 H2(g)", "how_to_read": "A further copy's energy is the mean for those added since the row before. Structures have z from the clean slab's highest atom, and leave out H. Distances between copies leave out H.", "clean_face_in_rev-vdW-DF2": {"sides_Å": [[12.19, 0.0], [-4.06, 11.23]], "repeats_of_its_smallest_cell": 12, "work_function_eV": 4.29, "highest_atoms_Å": "Ti 6.10 0.00 -1.32; Ti 2.03 0.00 -1.32; Ti 10.16 0.00 -1.32; Ti 6.09 2.81 -1.32; Ti 2.03 2.81 -1.32; Ti 10.16 2.81 -1.32; Ti 6.09 5.62 -1.32; Ti 2.03 5.62 -1.32; Ti -2.03 5.62 -1.32; Ti 6.09 8.43 -1.32; Ti 2.03 8.43 -1.32; Ti -2.03 8.42 -1.32; Al 8.13 1.40 0.00; Al 4.06 1.40 0.00; Al 0.00 1.40 0.00; Al 8.13 4.21 0.00; Al 4.06 4.21 0.00; Al 0.00 4.21 0.00; Al 8.13 7.02 0.00; Al 4.06 7.02 0.00; Al 0.00 7.02 0.00; Al 8.13 9.83 0.00; Al 4.06 9.83 0.00; Al 0.00 9.83 0.00"}, "layers": [{"copies": 1, "per_nm²": 0.7, "each_further_copy_eV": {"rev-vdW-DF2": 2.4, "r²SCAN+rVV10": 2.74, "optB88-vdW": 2.3, "RPBE": 3.44, "range": "1.14 eV, 42% of their mean size (0.44 eV without RPBE)", "signs": "agree"}, "in_rev-vdW-DF2": {"copies_by_their_bonds": {"C to 1 Al": 1}, "bonds_to_the_slab_Å": {"C–Al": "2.03"}, "mean_bader_charge_e": -0.74, "work_function_eV": 4.35, "largest_move_of_a_slab_atom_Å": 0.37, "structure_Å": "C 0.46 4.21 2.34; C -0.63 4.21 3.42; C -1.50 2.95 3.36; C -1.50 5.47 3.36"}}, {"copies": 2, "per_nm²": 1.5, "mean_of_all_copies_eV": {"rev-vdW-DF2": 2.28, "r²SCAN+rVV10": 2.59, "optB88-vdW": 2.22, "RPBE": 3.55}, "in_rev-vdW-DF2": {"copies_by_their_bonds": {"C to 1 Al": 1, "C to 1 Al and 2 Ti; H to 1 Ti (×2)": 1}, "bonds_to_the_slab_Å": {"C–Al": "2.01 to 2.10", "C–Ti": "2.43", "H–Ti": "2.07 to 2.08"}, "to_the_nearest_other_copy_Å": "3.83", "mean_bader_charge_e": -0.86, "work_function_eV": 3.89, "largest_move_of_a_slab_atom_Å": 1.35, "structure_Å": "C -1.17 6.87 2.74; C -2.42 7.51 3.36; C -2.26 9.03 3.48; C -2.75 6.89 4.72; C 2.28 7.02 0.78; C 2.89 7.02 2.24; C 2.49 5.77 3.02; C 2.57 8.30 3.00"}}, {"copies": 3, "per_nm²": 2.2, "mean_of_all_copies_eV": {"rev-vdW-DF2": 2.27, "r²SCAN+rVV10": 2.59, "optB88-vdW": 2.18, "RPBE": 3.48}, "in_rev-vdW-DF2": {"copies_by_their_bonds": {"C to 1 Al": 2, "C to 1 Al; C to 1 Al and 2 Ti; H to 1 Ti (×2)": 1}, "bonds_to_the_slab_Å": {"C–Al": "2.00 to 2.54", "C–Ti": "2.42 to 2.44", "H–Ti": "2.10"}, "to_the_nearest_other_copy_Å": "3.86 to 4.40", "mean_bader_charge_e": -0.82, "work_function_eV": 4.01, "largest_move_of_a_slab_atom_Å": 1.41, "structure_Å": "C 5.08 6.97 2.75; C 5.30 8.25 3.56; C 4.90 8.05 5.03; C 6.74 8.74 3.47; C 1.75 7.00 0.80; C 1.06 7.02 2.22; C 1.45 8.27 3.02; C 1.30 5.73 3.01; C 8.40 4.09 2.33; C 8.07 2.77 3.03; C 6.57 2.64 3.30; C 8.87 2.57 4.32"}}, {"copies": 4, "per_nm²": 2.9, "mean_of_all_copies_eV": {"rev-vdW-DF2": 2.26, "r²SCAN+rVV10": 2.6, "optB88-vdW": 2.15, "RPBE": 3.53}, "in_rev-vdW-DF2": {"copies_by_their_bonds": {"C to 1 Al": 3, "C to 1 Al; C to 1 Al and 2 Ti; H to 1 Ti (×2)": 1}, "bonds_to_the_slab_Å": {"C–Al": "2.00 to 2.54", "C–Ti": "2.43 to 2.44", "H–Ti": "2.09 to 2.11"}, "to_the_nearest_other_copy_Å": "3.77 to 3.86", "mean_bader_charge_e": -0.79, "work_function_eV": 4.09, "largest_move_of_a_slab_atom_Å": 1.49, "structure_Å": "C 12.27 1.52 2.36; C 13.61 1.29 3.07; C 13.64 1.96 4.45; C 13.93 -0.20 3.20; C 5.06 7.02 2.78; C 5.77 8.02 3.72; C 7.29 7.79 3.74; C 5.45 9.48 3.40; C 1.75 7.03 0.79; C 1.05 7.00 2.22; C 1.31 8.28 3.02; C 1.41 5.74 3.00; C 7.85 3.92 2.30; C 9.06 3.44 3.11; C 8.64 2.77 4.43; C 10.02 4.59 3.39"}}, {"copies": 5, "per_nm²": 3.7, "mean_of_all_copies_eV": {"rev-vdW-DF2": 2.25, "r²SCAN+rVV10": 2.58, "optB88-vdW": 2.13, "RPBE": 3.56}, "in_rev-vdW-DF2": {"copies_by_their_bonds": {"C to 1 Al": 4, "C to 1 Al; C to 1 Al and 2 Ti; H to 1 Ti (×2)": 1}, "bonds_to_the_slab_Å": {"C–Al": "2.00 to 2.52", "C–Ti": "2.42 to 2.46", "H–Ti": "2.08 to 2.13"}, "to_the_nearest_other_copy_Å": "3.58 to 3.73", "mean_bader_charge_e": -0.77, "work_function_eV": 4.2, "largest_move_of_a_slab_atom_Å": 1.39, "structure_Å": "C 4.08 1.80 2.37; C 4.61 0.77 3.37; C 4.44 1.26 4.81; C 6.08 0.41 3.11; C 11.99 1.51 2.33; C 11.93 0.21 3.14; C 13.34 -0.33 3.41; C 11.17 0.41 4.46; C 4.89 7.02 2.69; C 5.58 8.10 3.55; C 4.92 8.20 4.93; C 7.07 7.80 3.71; C 1.72 6.99 0.80; C 0.99 6.90 2.20; C 1.16 8.17 3.02; C 1.39 5.64 2.98; C 7.74 4.17 2.32; C 8.80 3.67 3.31; C 8.22 3.53 4.73; C 10.02 4.59 3.34"}}, {"copies": 6, "per_nm²": 4.4, "mean_of_all_copies_eV": {"rev-vdW-DF2": 2.3, "r²SCAN+rVV10": 2.62, "optB88-vdW": 2.18, "RPBE": 3.75}, "in_rev-vdW-DF2": {"copies_by_their_bonds": {"C to 1 Al": 4, "C to 1 Al and 2 Ti; H to 1 Ti (×2)": 1, "C to 1 Al; C to 1 Al and 2 Ti": 1}, "bonds_to_the_slab_Å": {"C–Al": "2.01 to 2.49", "C–Ti": "2.42 to 2.50", "H–Ti": "2.07 to 2.08"}, "to_the_nearest_other_copy_Å": "3.42 to 3.68", "mean_bader_charge_e": -0.8, "work_function_eV": 3.84, "largest_move_of_a_slab_atom_Å": 1.4, "structure_Å": "C 3.18 7.12 2.75; C 3.58 5.84 3.51; C 2.52 4.74 3.47; C 3.98 6.13 4.96; C -0.59 7.51 2.28; C -0.57 6.61 3.52; C -1.17 5.23 3.25; C -1.28 7.28 4.70; C 0.65 1.70 2.29; C 0.56 0.64 3.40; C 0.77 1.27 4.79; C 1.56 -0.50 3.22; C 9.19 1.83 2.80; C 8.60 1.08 4.00; C 8.97 1.78 5.31; C 8.98 -0.39 4.04; C 5.78 1.41 0.74; C 5.11 1.35 2.17; C 5.48 2.58 2.99; C 5.39 0.02 2.87; C 6.50 6.97 0.86; C 7.32 7.04 2.21; C 7.26 5.76 3.04; C 6.93 8.26 3.04"}}, {"copies": 7, "per_nm²": 5.1, "mean_of_all_copies_eV": {"rev-vdW-DF2": 2.47, "r²SCAN+rVV10": 2.78, "optB88-vdW": 2.34, "RPBE": 4.03}, "in_rev-vdW-DF2": {"copies_by_their_bonds": {"C to 1 Al": 5, "C to 1 Al and 2 Ti; H to 1 Ti (×2)": 1, "C to 1 Al and 2 Ti; H to 1 Ti": 1}, "bonds_to_the_slab_Å": {"C–Al": "2.01 to 2.10", "C–Ti": "2.39 to 2.54", "H–Ti": "2.03 to 2.09"}, "to_the_nearest_other_copy_Å": "3.16 to 3.61", "mean_bader_charge_e": -0.79, "work_function_eV": 3.88, "largest_move_of_a_slab_atom_Å": 1.81, "structure_Å": "C 7.34 1.49 2.76; C 6.79 0.80 4.03; C 7.90 0.41 5.01; C 5.80 1.71 4.75; C 7.69 7.42 2.28; C 6.66 6.66 3.12; C 6.32 7.40 4.42; C 7.08 5.23 3.40; C -0.19 10.38 2.43; C -1.04 9.78 3.56; C -2.47 10.33 3.53; C -0.43 10.00 4.95; C -1.36 6.00 2.86; C -1.12 6.36 4.35; C -0.63 5.12 5.12; C -2.32 6.93 5.11; C 10.44 1.40 0.69; C 11.08 1.23 2.12; C 10.68 -0.09 2.76; C 10.83 2.43 3.02; C 4.15 4.07 2.28; C 2.89 4.02 3.16; C 3.20 4.51 4.58; C 2.29 2.62 3.21; C 2.36 7.26 0.78; C 2.86 7.39 2.27; C 3.60 8.68 2.60; C 1.68 7.27 3.21"}}, {"copies": 8, "per_nm²": 5.8, "mean_of_all_copies_eV": {"rev-vdW-DF2": 2.88, "r²SCAN+rVV10": 3.19, "optB88-vdW": 2.71, "RPBE": 4.5}, "in_rev-vdW-DF2": {"copies_by_their_bonds": {"C to 1 Al": 8}, "bonds_to_the_slab_Å": {"C–Al": "2.01 to 2.04"}, "to_the_nearest_other_copy_Å": "3.24 to 3.30", "mean_bader_charge_e": -0.7, "work_function_eV": 4.22, "largest_move_of_a_slab_atom_Å": 1.51, "structure_Å": "C 11.57 1.21 2.02; C 12.36 0.23 2.87; C 13.85 0.36 2.62; C 12.13 0.39 4.38; C 3.44 6.82 2.01; C 4.24 5.84 2.87; C 5.73 5.97 2.61; C 4.01 6.00 4.38; C 0.33 9.40 2.81; C 0.87 9.69 4.24; C 1.57 8.49 4.88; C -0.25 10.13 5.20; C 8.46 3.78 2.81; C 8.99 4.08 4.24; C 9.70 2.88 4.87; C 7.88 4.51 5.20; C -3.22 7.05 2.82; C -3.27 8.07 3.98; C -2.63 7.55 5.29; C -4.71 8.43 4.32; C 4.91 1.44 2.82; C 4.86 2.46 3.99; C 5.49 1.94 5.29; C 3.42 2.81 4.33; C 4.97 9.72 2.02; C 4.11 10.21 3.19; C 4.06 11.72 3.13; C 4.58 9.83 4.59; C 0.91 4.10 2.02; C 0.04 4.60 3.18; C 0.00 6.11 3.11; C 0.51 4.23 4.59"}}, {"copies": 9, "per_nm²": 6.6, "mean_of_all_copies_eV": {"rev-vdW-DF2": 3.45, "r²SCAN+rVV10": 3.76, "optB88-vdW": 3.31, "RPBE": 5.25}, "in_rev-vdW-DF2": {"copies_by_their_bonds": {"C to 1 Al": 9}, "bonds_to_the_slab_Å": {"C–Al": "2.03 to 2.14"}, "to_the_nearest_other_copy_Å": "2.95 to 3.06", "mean_bader_charge_e": -0.71, "work_function_eV": 4.08, "largest_move_of_a_slab_atom_Å": 1.62, "structure_Å": "C 7.15 7.05 1.86; C 7.91 7.69 3.00; C 8.30 9.10 2.60; C 7.20 7.76 4.36; C 3.11 7.65 1.73; C 3.94 8.15 2.89; C 4.75 9.34 2.44; C 3.11 8.49 4.14; C -1.14 7.38 1.44; C -0.40 7.84 2.73; C 0.05 9.27 2.59; C -1.21 7.74 4.03; C 8.97 1.13 2.09; C 7.95 1.05 3.23; C 6.61 0.49 2.82; C 8.36 0.54 4.62; C 3.67 1.09 3.02; C 3.22 0.85 4.49; C 2.59 -0.48 4.84; C 4.34 0.97 5.56; C 0.31 0.99 2.78; C -0.54 0.98 4.12; C -0.82 -0.34 4.83; C 0.02 1.89 5.22; C 7.94 4.23 2.76; C 7.36 4.49 4.17; C 8.41 4.99 5.18; C 6.66 3.33 4.86; C 4.38 4.78 2.60; C 3.57 5.08 3.89; C 4.29 5.79 5.06; C 3.07 3.79 4.49; C 0.76 4.68 2.14; C -0.27 4.89 3.24; C 0.23 5.20 4.66; C -1.24 3.74 3.14"}}], "denser_layers": "The search stopped once further copies bound over 3.5 eV more weakly than a lone one on PET-MAD. ", "lower_structures": ["In rev-vdW-DF2, with 8 in the cell, a start in which one of the slab's atoms left its site ended 1.36 eV a cell lower, so that layer is at best metastable.", "In rev-vdW-DF2, with 9 in the cell, a start in which one of the slab's atoms left its site ended 2.86 eV a cell lower, so that layer is at best metastable."], "doubts": ["Some of these results are doubtful; see the notes after them."], "notes_on_the_results": {"doubts": ["With 2, 3, 4, 5, 6, 7, 8, 9 in the cell, atoms of the slab move by up to 1.8 Å, which the listed structures don't show. So those energies include a lifting of atoms or a rebuilding of the face, which wasn't searched for itself. They can lie several eV a cell above the lowest, so no further copy's energy is listed between such a row and the next."]}, "run_times": ["a search for a fragment's layers with the learned potential PET-MAD (214 atoms): 9,742 s on 16 vCPUs (AMD EPYC).", "anneals by molecular dynamics, and relaxations with a learned potential, and not DFT, 9 runs (97 to 201 atoms): 101 to 184 s each on one shared H100.", "relaxations with a learned potential, and not DFT, 9 runs (97 to 201 atoms): 2 to 4 s each on one shared H100.", "rev-vdW-DF2 relaxation of a slab in our DFT code, 39 runs (84 to 201 atoms): 24 to 585 s each on 16 vCPUs (AMD EPYC).", "rev-vdW-DF2 single point on a slab in our DFT code, with a search for lower electronic states, 10 runs (84 to 188 atoms): 22 to 517 s each on 16 vCPUs (AMD EPYC).", "r²SCAN+rVV10 single point on a slab in our DFT code, with a search for lower electronic states, 9 runs (84 to 188 atoms): 122 to 266 s each on 16 vCPUs (AMD EPYC).", "optB88-vdW single point on a slab in our DFT code, with a search for lower electronic states, 9 runs (84 to 188 atoms): 37 to 89 s each on 16 vCPUs (AMD EPYC).", "RPBE single point on a slab in our DFT code, with a search for lower electronic states, 9 runs (84 to 188 atoms): 27 to 70 s each on 16 vCPUs (AMD EPYC).", "rev-vdW-DF2 single point on a slab in our DFT code, with a search for lower electronic states (201 atoms): 312 s on 32 vCPUs (Intel Xeon).", "r²SCAN+rVV10 single point on a slab in our DFT code, with a search for lower electronic states (201 atoms): 155 s on 32 vCPUs (Intel Xeon).", "optB88-vdW single point on a slab in our DFT code, with a search for lower electronic states (201 atoms): 42 s on 32 vCPUs (AMD EPYC).", "RPBE single point on a slab in our DFT code, with a search for lower electronic states (201 atoms): 32 s on 32 vCPUs (AMD EPYC)."]}